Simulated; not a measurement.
{"material": "amorphous Al₀.₈Ta₀.₂O₁.₇ on GaN", "family": "amorphous insulators on GaN and silicon carbide", "design": {"channel": "GaN", "host": "Al", "guest": "Ta", "share": 0.2, "nitrogen": 0}, "what": "band alignment of amorphous Al₀.₈Ta₀.₂O₁.₇ on GaN(0001)", "method": "The line-up is the mean of 10 stacks in r²SCAN, and the insulator's edges are the median of 6 vibrating cells in dielectric-dependent PBE0. All were quenched with the learned potential PET-MAD. The channel's edges are HSE06's, with spin–orbit coupling. The code is our DFT code, but for the channel's lattice and spin–orbit shift and the permittivity, which are VASP's. The interfaces are abrupt, with no interlayer. A stack has a gap if r²SCAN gives it over 0.3 eV at its one k-point. The others are averaged in, and the barriers are unsound if they are the majority. VASP is version 6.6.1, in our patched build r9 for the channel, and our patched build r10 for the permittivity. Stacks and cells of the glass are tested by their structures, with limits of our own, and those that fail are left out of the means. A stack fails if no chain of bonds leads through its insulator, if it holds a molecule of N₂, or if it partly crystallised. A cell of the glass fails for either of the last two reasons, and also counts as partly crystallised if neighbouring cations' bond-order vectors q₆ overlap by over 0.5 on average. One with a bond between two anions is also run in r²SCAN on 2×2×2 k-points, and fails unless it has a gap of at least 0.5 eV there. Any that fail several tests are counted under only one. The method's own check against measurements was made without these tests. In 5 of the 6 cells of the glass that count, the conduction edge passes over a different number of empty levels in the snapshot than at rest, so its shift with the vibrations is partly a change of level. PET-MAD gives forces in two ways, as the gradient of its energy and by a quicker direct prediction, which needn't agree with it. The glass alone was quenched with the gradient. The stacks, and the glasses in the method's own check against measurements, were quenched with the direct forces. On average, the middles of the stacks' films are 92% as dense as the glass. The optical permittivity is from r²SCAN in VASP.", "check_against_measurements": {"summary": "Barriers for holes were compared with 18 photoemission values from three groups, mostly of simple oxides on GaN. A change of insulator within one group's values was 0.63 eV off, against 1.03 eV for predicting no change, but among the metal oxides alone it was hardly better than predicting no change. Barriers for electrons failed the same check (1.6 eV off, no better than no change), and oxynitrides, the interface's own dipole and the other properties are unchecked.", "properties": {"barrier for holes": {"bar": "missed, with an error in a change of 0.63 eV, where 0.5 was allowed and predicting no change gives 1.03", "least_change_taken_as_resolved": "0.65 eV"}}, "failed": {"barrier for electrons": "an error in a change of 1.63 eV, against a bar of 0.50 and 1.60 for predicting no change"}}, "known_limit": "Against 12 measured cases on GaN and SiC, ten of this method's conduction edges were within about 0.8 eV, as often high as low. MgO's was about 3 eV too low, and that of an oxide of Al and Ti 1.5 eV too high. So a change in the barrier for electrons between insulators was no better than predicting none.", "caveats": ["By our own rule, a cell is partly crystallised if its cations' strongest Bragg peak is over half a perfect crystal's. Glassy ones have 0.15 to 0.4 of it, and some lie between.", "The hybrid's gaps of these glasses can miss those of real films by about 2 eV either way. Silica's is 9.9 eV against a measured 8.9 (Afanas'ev and Stesmans, 2000), and MgO's barriers on GaN are 2.3 eV for holes and 0.1 for electrons, against a measured 1.2 and 2.8 (Supardan and colleagues, 2019)."], "against_photoemission": "This very pair wasn't compared. In the check's Al₂O₃ on GaN, the insulator's conduction edge over the channel's valence edge is 0.13 eV above the median of 3 series of measurements (whose values span 0.8 eV), and the barrier for holes is within 0.1 eV of the median of 2 series of measurements (whose values span 0.8 eV). This design may miss by another amount.", "percent_of_stacks_with_a_gap": 100.0, "channel_gap_ev": 3.154, "values": {"electron_barrier_ev": 2.504, "hole_barrier_ev": 1.183, "insulator_gap_ev": 6.842, "density_g_cm3": 4.182, "optical_permittivity": 2.951}, "standard_errors_of_sampling": {"electron_barrier_ev": 0.162, "hole_barrier_ev": 0.137, "insulator_gap_ev": 0.082, "density_g_cm3": 0.045, "optical_permittivity": 0.032}, "tests_of_the_structures": {"stacks": {"calculated": 10, "passed": 10}, "cells_of_the_glass": {"calculated": 6, "passed": 6}}, "definitions": "The barrier for holes is the channel's valence edge less the insulator's, and that for electrons is the insulator's conduction edge less the channel's. By our own rule, the glass's valence edge passes over one filled level for every 20 anions, which in oxides usually puts it 0.2 to 0.7 eV under the highest, and with nitrogen can put it further. Its conduction edge passes over up to as many empty levels that are spread over fewer than ten atoms.", "run_times": ["r²SCAN and HSE06 on the channel's crystal in our DFT code (4 atoms): 11 s on 16 vCPUs (Intel Xeon).", "melt and quench of the insulator on the channel with PET-MAD, 10 runs (301 atoms): 743 to 2,340 s each on 16 vCPUs (AMD EPYC, Intel Xeon).", "r²SCAN relaxation of the stack in our DFT code, 10 runs (391 atoms): 323 to 954 s each on 16 vCPUs (AMD EPYC, Intel Xeon).", "melt, quench and vibrations of the glass with PET-MAD, on its energy's gradient, 6 runs (119 atoms): 4,141 to 4,448 s each on 4 vCPUs (AMD EPYC).", "r²SCAN relaxation of the glass in our DFT code, 6 runs (119 atoms): 109 to 292 s each on 16 vCPUs (AMD EPYC).", "levels of the glass in our DFT code, once with HSE06 and twice with dielectric-dependent PBE0, 6 runs (119 atoms): 168 to 453 s each on 16 vCPUs (AMD EPYC, Intel Xeon)."]}